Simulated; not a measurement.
{"formula": "Na2SrBe2F8", "space_group": "R-3m", "property": "electric field gradients and quadrupole couplings", "method": {"name": "r²SCAN", "program": "dft", "known_error": "In our tests on 74 crystals, 83 quadrupole couplings of various elements lay typically 10% from the measured ones, and within 25% four times in five, though small ones can be far off."}, "notes": ["The gradients are for atoms at rest. Vzz is the tensor's principal value of largest size. A coupling is the size of eQVzz/h, for the isotope's tabulated quadrupole moment Q (Stone, IAEA, INDC(NDS)-0833, 2021). A site's number counts its element's sites in the structure's order.", "The remaining notes are on the crystal's structure and ground state.", "The gap of a halide in r²SCAN is typically 25 to 35% too narrow, by our tests."], "values": {"sites": {"Na": {"Vzz_1e21_V_per_m2": -0.85, "asymmetry": 0.0, "Vzz_axis": "along c (towards a neighbouring F)", "isotope": "23Na", "quadrupole_coupling_size_MHz": 2.14, "highest_NQR_line_MHz": 1.07}, "Sr": {"Vzz_1e21_V_per_m2": -12.1, "asymmetry": 0.0, "isotope": "87Sr", "quadrupole_coupling_size_MHz": 89.1, "highest_NQR_line_MHz": 14.9}, "Be": {"Vzz_1e21_V_per_m2": 0.029, "asymmetry": 0.0, "isotope": "9Be", "quadrupole_coupling_size_MHz": 0.037, "highest_NQR_line_MHz": 0.018}, "F1": {"Vzz_1e21_V_per_m2": 5.06, "asymmetry": 0.0}, "F2": {"Vzz_1e21_V_per_m2": 4.78, "asymmetry": 0.11}}}, "structure": {"cell": {"a": 5.229, "c": 18.744}, "sites": [["Na", "6c", 0, 0, 0.2], ["Sr", "3a", 0, 0, 0], ["Be", "6c", 0, 0, 0.4083], ["F", "6c", 0, 0, 0.3247], ["F", "18h", 0.1609, 0.8391, 0.5652]], "relaxed_in": "r²SCAN", "starting_structure": "a calculated one, made by putting other elements into a structure from the Materials Project or the Crystallography Open Database and relaxing it with the learned potential PET-OMat"}, "ground_state": {"method": "r²SCAN", "program": "dft", "energy_above_hull_meV_per_atom": 16, "magnetic_order": "none"}, "run_times": {"this_property": ["r²SCAN single point with electric field gradients (13 atoms, 245 k-points): 12 s on 4 vCPUs (Intel Xeon)."]}}